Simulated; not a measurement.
{"formula": "Na3Bi2VSe6", "space_group": "C2/m", "property": "magnetic ground state among collinear orders", "method": {"name": "r²SCAN+rVV10", "program": "dft", "known_error": "On insulators without a U in our tests, it told rightly whether a magnet has a net moment or is an antiferromagnet in 124 of 135, missed measured ordered moments by 0.4 μB on average, and gave an order to 9 of 22 that really have none. Its competing phases and elements may have used any of our builds. Put on one zero, their energies agreed within 0.13 meV per atom in nine of ten, but about one magnetic run in fifty ended in another state."}, "notes": ["The moments are spins alone, and a site's is that within a sphere whose radius is about 0.4 of its atom's shortest bond.", "A label such as Se1 counts that element's sites, in the structure's order.", "The values with spin–orbit coupling rest on a further run, with no atom moved and the spins started along c. All the others leave it out.", "Without spin–orbit coupling, the gap in r²SCAN+rVV10 of a compound of Pb, Bi or Po can be far wider than the real one, as it is in PbTe and Bi₂Te₃."], "caution": "Some of these results are doubtful; see the notes after them.", "values": {"magnetic_order": "ferromagnetic", "kind_of_order_is_decided_in_this_method": true, "net_moment_μB_per_formula_unit": 2.0, "magnetisation_T": 0.079, "site_moments_μB": {"V": 1.93, "Se1": -0.03, "Se2": -0.03}, "with_spin_orbit": {"sizes_of_spin_moments_μB": {"V": 1.93}, "net_spin_moment_μB_per_formula_unit": 1.99}, "without_it_on_the_same_k_points": {"sizes_of_spin_moments_μB": {"V": 1.93}, "net_spin_moment_μB_per_formula_unit": 2.0}, "list_of_orders": [{"order": "parallel spins", "energy_meV_per_magnetic_atom": 0}, {"order": "spins opposed in half of the V–V pairs at 7.03 Å, 1/4 at 7.05 Å and none at 7.27 Å", "energy_meV_per_magnetic_atom": 5.6}, {"order": "spins opposed in all of the V–V pairs at 7.03 Å, half at 7.05 Å and none at 7.27 Å", "energy_meV_per_magnetic_atom": 8.9}, {"order": "spins opposed in all of the V–V pairs at 7.03 Å, half at 7.05 Å and all at 7.27 Å", "energy_meV_per_magnetic_atom": 11.6}]}, "structure": {"cell": {"a": 7.04, "b": 12.201, "c": 7.254, "beta": 108.97}, "sites": [["Na", "2a", 0, 0, 0], ["Na", "4g", 0, 0.3231, 0], ["Bi", "4h", 0, 0.1656, 0.5], ["V", "2d", 0, 0.5, 0.5], ["Se", "4i", 0.277, 0, 0.7273], ["Se", "8j", 0.2285, 0.3479, 0.7284]], "relaxed_in": "r²SCAN+rVV10", "starting_structure": "a calculated one from the Alexandria database"}, "ground_state": {"method": "r²SCAN+rVV10", "program": "dft", "energy_above_hull_meV_per_atom": 26}, "notes_on_the_results": {"notes": ["By their coarse meshes of k-points, the list's energies can be several meV off.", "This is the lowest state found from eight collinear starts. The list's distances and energies, per V, are from rougher runs with fewer k-points, on the structure to which parallel spins first relaxed. With the two compared states relaxed and with the full k-points, the best other state of short period (spins opposed in all of the pairs at 7.03 Å, half at 7.05 Å and none at 7.27 Å) lies 6.8 meV per V higher. An order that turns over less often, as with two layers up and two down, or unevenly, as with one spin in four, lies closer to parallel spins, at +3.8 meV per V with the full k-points, but isn't counted as the best other state. The list leaves out further states, from +15.3 up.", "Parallel spins gain 8.4 meV per V by a distortion that changes the crystal's symmetry, to which an opposed order led, and the comparison allows for that.", "A distortion to a lower symmetry strains the crystal by up to 0.2% and shifts atoms by up to 0.02 Å, which is averaged out in the structure that is given. Before that averaging, V has 6 Se (2 at 2.62, 2 at 2.63 and 2 at 2.68 Å)."]}}